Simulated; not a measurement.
{"formula": "Ca2BiNbO6", "space_group": "Cmc2_1", "property": "phonon spectrum", "method": {"name": "harmonic phonons by finite displacements in r²SCAN", "program": "The DFT code for the forces and phonopy 4.13 for the dynamical matrices, with our own scripts for the force constants, their interpolation and the sums", "known_error": "In our tests of r²SCAN on insulators without moments, the highest optical frequency at Γ, without any longitudinal shift, was typically 1.3% from the measured one (91 crystals) and the entropy at 298 K 1.2% (62), with nine in ten within about 6 and 4%, but one soft polar mode was 30% too low. Those tests had phonopy's usual interpolation, and not this one, which hasn't been tested against measurement. It's least sure for the softest sound waves, which it can make too stiff or too soft, and so for the displacements, above all in layers, chains or molecules."}, "notes": ["The force constants are from frozen waves at 6 distinct wavevectors, on a superlattice that is at least 11 Å across.", "The LO–TO splitting is from Born charges and ε∞ found by perturbation theory with r²SCAN.", "The sums over the modes are given whether or not the crystal survives to each temperature, and leave out anharmonicity and thermal expansion.", "An instability between the calculated wavevectors could be missed, as could a weak one to a uniform strain.", "The Debye temperature is that of a Debye spectrum with the same mean frequency, and can lie far from the usual one, which rests on the sound waves.", "Wavevectors q are in the reciprocal axes of the conventional cell. After ≡ comes the shortest equivalent one.", "The vibrations are calculated without spin–orbit coupling, which can shift them with such heavy atoms.", "The remaining notes are on the crystal's structure and ground state.", "With spin–orbit coupling a gap in r²SCAN is usually too narrow, so it needn't be nearer the real one than the gap without."], "caution": "Some of these results are doubtful; see the notes after them.", "values": {"has_imaginary_modes": null, "highest_frequency_cm-1": 844, "optical_frequencies_at_gamma_cm-1": [69, 77, 86, 97, 106, 108, 111, 125, 130, 134, 138, 146, 146, 154, 173, 173, 174, 174, 199, 225, 231, 241, 241, 245, 247, 251, 254, 263, 272, 282, 285, 296, 297, 318, 320, 321, 341, 348, 351, 357, 363, 385, 388, 425, 451, 455, 465, 508, 545, 698, 717, 728, 728, 756, 775, 834, 843], "frequencies_at_zone_boundary_cm-1": {"q = (1, 0, 0) ≡ (0, 1, 0)": [8, 46, 50, 53, 68, 76, 79, 90, 95, 103, 105, 118, 142, 148, 152, 158, 158, 158, 175, 198, 207, 211, 213, 229, 232, 240, 248, 252, 254, 257, 272, 283, 290, 293, 296, 305, 309, 318, 335, 348, 350, 358, 365, 380, 383, 394, 424, 436, 463, 465, 528, 550, 708, 709, 729, 747, 780, 784, 836, 844], "q = (1, 0, 1/2)": [32, 32, 67, 67, 69, 69, 93, 93, 115, 115, 118, 118, 143, 143, 157, 157, 158, 158, 186, 186, 191, 191, 219, 219, 234, 234, 260, 260, 267, 267, 286, 286, 313, 313, 313, 313, 332, 332, 345, 345, 354, 354, 373, 373, 386, 386, 437, 437, 467, 467, 506, 506, 723, 723, 754, 754, 773, 773, 840, 840], "q = (1/2, 1/2, 0)": [46, 48, 54, 63, 75, 76, 78, 95, 104, 108, 118, 123, 136, 140, 149, 153, 163, 166, 174, 181, 197, 210, 224, 230, 231, 237, 239, 249, 253, 259, 265, 275, 289, 292, 305, 307, 313, 319, 339, 346, 347, 353, 367, 384, 387, 410, 420, 445, 455, 468, 517, 549, 703, 718, 722, 760, 779, 786, 838, 839], "q = (1/2, 1/2, 1/2)": [52, 52, 65, 65, 85, 85, 95, 95, 116, 116, 125, 125, 134, 134, 152, 152, 167, 167, 181, 181, 197, 197, 203, 203, 232, 232, 252, 252, 264, 264, 290, 290, 300, 300, 320, 320, 340, 340, 352, 352, 357, 357, 369, 369, 383, 383, 433, 433, 478, 478, 503, 503, 728, 728, 740, 740, 782, 782, 839, 839], "q = (0, 0, 1/2)": [55, 55, 59, 59, 87, 87, 97, 97, 122, 122, 129, 129, 136, 136, 141, 141, 162, 162, 187, 187, 194, 194, 201, 201, 217, 217, 256, 256, 265, 265, 288, 288, 303, 303, 309, 309, 342, 342, 347, 347, 357, 357, 377, 377, 381, 381, 442, 442, 476, 476, 503, 503, 735, 735, 751, 751, 770, 770, 839, 839]}, "dispersion_cm-1": {"(ζ, 0, 0)": {"ζ = 0": [0, 0, 0, 69, 77, 86, 97, 106, 108, 111, 125, 130, 134, 138, 146, 147, 154, 173, 173, 174, 184, 199, 225, 231, 241, 245, 247, 250, 254, 263, 264, 276, 282, 285, 296, 297, 318, 320, 321, 348, 351, 354, 363, 381, 388, 424, 425, 451, 465, 476, 508, 545, 698, 717, 728, 756, 775, 794, 834, 843], "ζ = 1/2*": [27, 44, 59, 63, 74, 81, 86, 96, 101, 106, 119, 120, 138, 139, 149, 150, 164, 166, 167, 192, 202, 207, 221, 229, 230, 234, 240, 249, 253, 263, 265, 281, 282, 296, 305, 309, 311, 314, 341, 345, 346, 354, 364, 383, 393, 408, 421, 450, 450, 469, 520, 547, 703, 717, 718, 767, 772, 790, 838, 839], "ζ = 1": [8, 46, 50, 53, 68, 76, 79, 90, 95, 103, 105, 118, 142, 148, 152, 158, 158, 158, 175, 198, 207, 211, 213, 229, 232, 240, 248, 252, 254, 257, 272, 283, 290, 293, 296, 305, 309, 318, 335, 348, 350, 358, 365, 380, 383, 394, 424, 436, 463, 465, 528, 550, 708, 709, 729, 747, 780, 784, 836, 844]}, "(0, ζ, 0)": {"ζ = 0": [0, 0, 0, 69, 77, 86, 99, 106, 108, 118, 125, 129, 134, 138, 146, 147, 154, 173, 174, 174, 199, 199, 225, 232, 241, 241, 245, 249, 251, 254, 263, 271, 285, 288, 296, 297, 320, 321, 341, 348, 351, 355, 357, 363, 385, 405, 427, 455, 465, 466, 508, 556, 698, 728, 728, 756, 775, 781, 834, 843], "ζ = 1/2*": [17, 32, 49, 53, 69, 75, 92, 100, 104, 107, 117, 121, 137, 145, 150, 150, 153, 169, 174, 195, 203, 205, 210, 234, 234, 242, 246, 253, 253, 259, 264, 276, 285, 295, 295, 297, 318, 319, 339, 349, 350, 355, 359, 370, 386, 401, 426, 445, 464, 466, 517, 554, 701, 720, 729, 754, 778, 781, 835, 844], "ζ = 1": [8, 46, 50, 53, 68, 76, 79, 90, 95, 103, 105, 118, 142, 148, 152, 158, 158, 158, 175, 198, 207, 211, 213, 229, 232, 240, 248, 252, 254, 257, 272, 283, 290, 293, 296, 305, 309, 318, 335, 348, 350, 358, 365, 380, 383, 394, 424, 436, 463, 465, 528, 550, 708, 709, 729, 747, 780, 784, 836, 844]}, "(0, 0, ζ)": {"ζ = 0": [0, 0, 0, 69, 82, 86, 97, 108, 108, 111, 125, 129, 134, 138, 147, 148, 154, 173, 173, 174, 177, 199, 226, 231, 241, 241, 247, 251, 253, 254, 271, 271, 282, 288, 297, 307, 318, 320, 341, 348, 350, 357, 363, 385, 388, 425, 444, 451, 455, 465, 508, 545, 717, 728, 728, 755, 775, 787, 835, 843], "ζ = 1/4*": [32, 34, 65, 67, 79, 94, 96, 105, 108, 114, 127, 129, 133, 134, 139, 150, 151, 173, 176, 181, 183, 198, 219, 222, 224, 230, 248, 257, 262, 271, 279, 280, 293, 297, 302, 314, 314, 327, 342, 351, 354, 355, 373, 375, 381, 410, 450, 455, 459, 461, 502, 532, 722, 735, 744, 749, 768, 784, 836, 842], "ζ = 1/2": [55, 55, 59, 59, 87, 87, 97, 97, 122, 122, 129, 129, 136, 136, 141, 141, 162, 162, 187, 187, 194, 194, 201, 201, 217, 217, 256, 256, 265, 265, 288, 288, 303, 303, 309, 309, 342, 342, 347, 347, 357, 357, 377, 377, 381, 381, 442, 442, 476, 476, 503, 503, 735, 735, 751, 751, 770, 770, 839, 839]}}, "density_of_states": {"bin_width_cm-1": 50, "percent_of_modes": [3, 11, 12, 11, 9, 11, 10, 10, 4, 4, 3, 0, 0, 0, 5, 5, 3]}, "mean_frequency_cm-1": 316, "mean_frequency_by_element_cm-1": {"Ca": 209, "Bi": 111, "Nb": 272, "O": 393}, "debye_temperature_of_the_mean_frequency_K": 606, "widest_gap_cm-1": 142, "branch_groups": [{"branches": 50, "range_cm-1": [0, 479], "kinetic_energy_percent": {"O": 55, "Ca": 24, "Bi": 12}}, {"branches": 2, "range_cm-1": [498, 556], "kinetic_energy_percent": {"O": 95}}, {"branches": 6, "range_cm-1": [698, 794], "kinetic_energy_percent": {"O": 80, "Nb": 19}}, {"branches": 2, "range_cm-1": [834, 844], "kinetic_energy_percent": {"O": 98}}], "zero_point_energy_meV_per_atom": 58.8, "vibrational_free_energy_meV_per_atom": {"50 K": 58, "100 K": 56, "200 K": 44, "298 K": 23, "600 K": -77, "1000 K": -265}, "vibrational_entropy_J_per_K_mol_atoms": {"50 K": 2.3, "100 K": 7.0, "200 K": 16.2, "298 K": 23.6, "600 K": 38.9, "1000 K": 51.2}, "isochoric_heat_capacity_J_per_K_mol_atoms": {"50 K": 4.2, "100 K": 9.8, "200 K": 16.8, "298 K": 20.0, "600 K": 23.4, "1000 K": 24.3}, "isochoric_specific_heat_at_298_K_J_per_g_K": 0.419, "mean_on_site_force_constant_N_per_m": {"Ca": 122, "Bi": 231, "Nb": 755, "O": 189}, "rms_displacement_along_one_axis_at_298_K_Å": null, "rms_displacement_along_one_axis_at_0_K_Å": null, "rms_displacement_by_axis_at_298_K_Å": null}, "structure": {"cell": {"a": 8.998, "b": 12.129, "c": 5.645}, "sites": [["Ca", "8b", 0.197, 0.1044, 0], ["Bi", "4a", 0, 0.4127, 0.0168], ["Nb", "4a", 0, 0.186, 0.4606], ["O", "4a", 0, 0.0499, 0.3107], ["O", "4a", 0, 0.1849, 0.7907], ["O", "8b", 0.1518, 0.4943, 0.7553], ["O", "8b", 0.1643, 0.2528, 0.3299]], "relaxed_in": "r²SCAN", "starting_structure": "a calculated one from the Open Quantum Materials Database"}, "ground_state": {"method": "r²SCAN", "program": "dft", "energy_above_hull_meV_per_atom": 40, "magnetic_order": "none"}, "notes_on_the_results": {"notes": ["For the interpolation, each force constant, apart from the dipoles' part, which is summed by Ewald's method, is shared among its pair's periodic images, with weights that fall as the seventh power of their distance, and the shares are then adjusted to meet Born and Huang's conditions of rotational invariance and zero stress. That leaves the modes at the superlattice's own wavevectors as they were calculated.", "The mode of 8 cm⁻¹ at the zone-boundary point q = (1, 0, 0) ≡ (0, 1, 0) is within the calculation's noise of zero, and so might be imaginary.", "The optical frequencies at Γ are without the shift of the longitudinal modes, which takes none above the highest.", "The zone's boundary is listed only where a wave doubles the cell. The softest mode there has 40% of its kinetic energy on Ca, 30% on O and 23% on Nb. O moves furthest.", "A mode at Γ or on the zone's boundary is too soft, beside the calculation's noise, to be sure of its frequency or that it's real, so the displacements are unsettled and may be far off, and the sums at 50 to 200 K are less sure than the rest.", "The dispersion's lines are in the reciprocal axes of the conventional cell, and run from Γ up to the wave that doubles the primitive cell. A point with * is interpolated, which is least sure for the lowest branches, and can make a real mode imaginary, or an imaginary one real. At ζ = 0 the longitudinal modes have their shift for that direction.", "The remaining notes are on the crystal's structure and ground state.", "Without spin–orbit coupling, a wide gap in r²SCAN of an oxide of Bi is typically within about 10% of the measured edge of absorption."]}, "run_times": {"this_property": ["r²SCAN single point, 35 runs (20 atoms, 48 k-points): 27 to 33 s each on 4 vCPUs (AMD EPYC), summing to 17 min.", "r²SCAN single point, 111 runs (40 atoms, 24 k-points): 17 to 37 s each on 16 vCPUs, summing to 42 min.", "r²SCAN DFPT permittivity and Born charges with their ground state (20 atoms, 36 k-points, further k-points of its own for the field's response): 18 s on 16 vCPUs (AMD EPYC).", "phonopy, phonon spectrum and thermal properties from given force constants (20 atoms): 4 s on 4 vCPUs (AMD EPYC).", "phonopy, phonon spectrum and thermal properties from given force constants (20 atoms): 30 s on 1 vCPU (Intel Xeon).", "phonopy, phonon density of states from given force constants (20 atoms): 7 s on 1 vCPU (Intel Xeon).", "phonopy, phonon dispersion from given force constants (20 atoms): 1 s on 1 vCPU (Intel Xeon).", "Together these used 12 vCPU-hours."]}}